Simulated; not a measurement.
{"material": "amorphous B₈₀H₂₀ at 2.102 g/cm³", "family": "covalent amorphous films", "design": {"base": "B", "second": "H", "second_percent": 20, "third": null, "third_percent": 0, "fourth": null, "fourth_percent": 0, "packing": 95}, "nominal_atomic_percent": {"B": 80.0, "H": 20.0}, "method": "Learned potentials (NEPs) cooled 6 melts of about 115 atoms (starting temperature 2000 to 2400 K) at 4.4 to 5.2 K/ps, at the design's density. Of several coolings of each, the amorphous one of lowest energy was annealed by the learned potential PET-MAD. The amorphous ones were 6 from NEP89. r²SCAN+rVV10 then relaxed each glass's atoms at 0 K. Springs hindered gas molecules from forming while it was hot, and where there is Si they also hinder any O from bonding to C or H. The density is an input. So fast a quench leaves far more dangling bonds than a real film has, and the composition may really crystallise or unmix. VASP then calculated the cells in r²SCAN+rVV10 at one k-point, without spin. A cell counts as relaxed if no force is over 0.15 eV/Å. A learned potential proposes how the ions follow a strain or a field, and directions in which it slides are pinned. That can leave one cell's modulus a fifth too high. The moduli are Voigt's averages, an upper bound. Neighbours are counted within 0.4 Å of the sum of their covalent radii but not across four-membered rings, and their means are over the atoms other than hydrogen. The mean bond length averages each kind of bond's median, and leaves out bonds to hydrogen. The formation energy is from the elements' crystals and molecules, whose runs had their own cutoff and k-meshes, with no correction. The electrons' responses are plain r²SCAN's. The spectrum is of independent electrons on a finer mesh, with the empty bands raised by HSE06's shift. The index is at 633 nm, from ε∞ in a finite field, with that spectrum's dispersion. A defect's absorption can pull a cell's index below √ε∞.", "check_against_measurements": {"summary": "Against measurements on deposited films, at their measured densities, this method's mean error, and its root-mean-square error in a change, were: Young's modulus 15% high and 31% (9 cases, and 4 with no value); index 31% high and 76% (10 cases, and 7 with no value); dielectric constant κ 4% low and 23% (13 cases, and 1 with no value). Over amorphous materials of all sorts, they were 1% high and 2% for 50 bond lengths, and 1% high and 13% for 53 coordination numbers. The index did no better than predicting no change. No formation energy or thermal conductivity was compared.", "properties": {"Young's modulus": {"bar": "missed, with an error in a change of 31%, against a bar of 22% and 143% for predicting no change", "least_change_taken_as_resolved": "37%"}, "dielectric constant κ": {"bar": "missed, with an error in a change of 23%, against a bar of 15% and 40% for predicting no change", "least_change_taken_as_resolved": "27%"}, "mean bond length": {"bar": "missed, with an error in a change of 2.7% among films, against a bar of 2% and 22% for predicting no change", "least_change_taken_as_resolved": "4%"}, "mean coordination number": {"bar": "missed, with an error in a change of 13% (15% among films), against a bar of 10% and 69% for predicting no change", "least_change_taken_as_resolved": "17%"}}, "failed": {"refractive index": "an error in a change of 76%, against a bar of 3.5% and 18% for predicting no change"}}, "caution": "Some of these results are doubtful; see the notes after them.", "density_g_per_cm3": {"mean": 2.102, "standard_error": 0.0, "cells": 6}, "youngs_modulus_gpa": {"mean": 266.448, "standard_error": 8.454, "cells": 6}, "mean_coordination": {"mean": 6.076, "standard_error": 0.039, "cells": 6}, "mean_bond_length_angstrom": {"mean": 1.772, "standard_error": 0.003, "cells": 6}, "formation_energy_ev_per_atom": {"mean": 0.11, "standard_error": 0.015, "cells": 6}, "pressure_gpa": {"mean": 5.497, "standard_error": 0.76, "cells": 6}, "reuss_lower_bound_on_youngs_modulus_gpa": 252.869, "neighbours": {"B": {"B": {"number": 5.775, "median_distance_angstrom": 1.772}, "H": {"number": 0.301, "median_distance_angstrom": 1.186}}, "H": {"B": {"number": 1.203, "median_distance_angstrom": 1.186}}}, "notes_on_the_results": {"known_limit": "A later test found that the cells of amorphous B₈₀H₂₀ at 2.102 g/cm³ (a packing of 95) have partly unmixed. On average, B is 96% of the atoms in a cell's richer half and 63% in the other, where a random mix would give about 86% and 74%. The means over the cells may therefore depend on their size, and needn't be a uniform film's. ", "remarks": ["Cell 1 gave no response to a field. Its ε∞ was very uneven or far too large, as a level in the gap can make it, and is left out.", "Cell 3 gave no response to a field. Its ε∞ was very uneven or far too large, as a level in the gap can make it, and is left out.", "Cell 4 gave no response to a field. The electrons didn't reach self-consistency.", "HSE06's highest filled and lowest empty levels at Γ, which may be a defect's, lie 0.52, 1.43, 0.67, 0.74 eV apart in the cells. It puts the six levels on each side of the gap 0.56 eV further apart, on average, than r²SCAN does."]}, "run_times": ["melt and quenches on learned NEPs in LAMMPS, and an anneal on PET-MAD-S 1.6, 6 runs (114 to 116 atoms): 6,205 to 6,564 s each on 4 vCPUs (AMD EPYC).", "r²SCAN+rVV10 relaxation in VASP, 6 runs (114 to 116 atoms): 349 to 905 s each on 16 vCPUs (AMD EPYC, Intel Xeon).", "r²SCAN response to a field in VASP, 3 runs (114 to 116 atoms): 312 to 834 s each on 16 vCPUs (AMD EPYC, Intel Xeon).", "r²SCAN+rVV10 force constants in VASP, 3 runs (114 to 116 atoms): 403 to 1,521 s each on 16 vCPUs (AMD EPYC, Intel Xeon).", "r²SCAN+rVV10 elastic constants in VASP, 6 runs (114 to 116 atoms): 326 to 847 s each on 16 vCPUs (AMD EPYC, Intel Xeon).", "HSE06 levels in VASP, 4 runs (114 to 116 atoms): 30 to 47 s each on 16 vCPUs (AMD EPYC, Intel Xeon).", "r²SCAN optical spectrum in VASP, 4 runs (114 to 116 atoms): 125 to 150 s each on 16 vCPUs (AMD EPYC, Intel Xeon).", "r²SCAN response to a field in VASP, with no result: 1,708 s on 16 vCPUs (AMD EPYC)."]}